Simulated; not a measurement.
{"formula": "Na3OCl", "space_group": "Pm-3m", "property": "point defect", "of": {"defect": "N on O's site"}, "method": {"name": "DD-RSH-CAM supercell at one k-point, with the atoms held where r²SCAN left them after a search in PBEsol, and corrected for its size", "program": "VASP 6.6.1, with our DFT code for the band gap and the permittivities, and pydefect 0.10.1 for the correction", "known_error": "Four deep acceptors' levels were 0.4 to 1.2 eV deeper than measured."}, "notes": ["Charges from +1 to −1 were calculated, in a supercell of 50 atoms whose images lie 10.0 Å apart. There, at one mean-value k-point, away from Γ, VASP relaxed ten defect structures with PBEsol, and then, with r²SCAN, the best at each charge that the defect held. A relaxation stops, often at its first step in the second functional, once it is predicted to gain under 4 meV more in the first or 8 meV in the second, and that gain is counted. One that runs out of steps may have up to 50 meV left. The size correction (after Kumagai and Oba) uses a static permittivity of 14.5.", "Each charge's spin was chosen at a k-point that splits degenerate levels, and in PBEsol unless another came close there, so a higher one may be the true one. Only the nearest neighbours are listed, so longer bonds may be left out.", "In our tests on nine oxides of Zn, Cd or main-group metals, DD-RSH-CAM's gap was always wider than the measured one, by 0.7 eV on average. So this gap may be too wide, and levels may lie nearer one edge or both than is given.", "The remaining notes are on the crystal's structure and ground state.", "The gap in r²SCAN is typically 20 to 30% too narrow, by our tests."], "caution": "Some of these results are doubtful; see the notes after them.", "structure": {"cell": {"a": 4.466}, "sites": [["Na", "3c", 0, 0.5, 0.5], ["O", "1b", 0.5, 0.5, 0.5], ["Cl", "1a", 0, 0, 0]], "relaxed_in": "r²SCAN", "starting_structure": "a measured one from the Crystallography Open Database"}, "values": {"host_band_gap_eV": 5.98, "stable_charges": [1, 0, -1], "transition_levels": [{"charges": "+1/0", "above_valence_band_eV": 3.3, "below_conduction_band_eV": 2.68}, {"charges": "0/-1", "above_valence_band_eV": 5.13, "below_conduction_band_eV": 0.85}]}, "ground_state": {"method": "r²SCAN", "program": "our DFT code", "energy_above_hull_meV_per_atom": 7, "magnetic_order": "none"}, "notes_on_the_results": {"notes": ["VASP then ran DD-RSH-CAM on three of the defect's structures and on the perfect cell, with the atoms held. Those are the states that were stable in r²SCAN or might become so, and the hybrid hasn't tested any other charge. The valence-band top is the perfect cell's highest level, moved by r²SCAN's step from its k-point to the true top, and the gap of 6.0 eV is DD-RSH-CAM's by our DFT code. DD-RSH-CAM's share of exact exchange falls from 100% at short range to 38% at long range, which is the inverse of the crystal's electronic permittivity, and is half way between at 0.4 Å.", "As the Fermi level rises through the gap, the defect's charge goes from +1 to 0, then −1. (+1/0) lies 3.30 eV above the valence-band top and 2.68 eV below the conduction-band bottom. (0/−1) lies 5.13 eV above the valence-band top and 0.85 eV below the conduction-band bottom.", "Counting from the valence-band top, the study from r²SCAN's energies, in HSE06's gap of 3.6 eV, has (+1/0) at 1.18 eV; (0/−1) at 2.96 eV. That puts (+1/0) 2.40 eV and (0/−1) 0.62 eV below HSE06's conduction-band bottom.", "At a charge of −1, it has 6 Na at 2.26 Å, where O had 6 Na at 2.23 Å. At a charge of 0, with one unpaired electron and 95% of the atoms' spin on one N, it has 6 Na at 2.30 Å, where O had 6 Na at 2.23 Å. At a charge of +1, with two unpaired electrons and 94% of the atoms' spin on one N, it has 6 Na at 2.37 Å, where O had 6 Na at 2.23 Å.", "At a charge of +1 at least one starting structure didn't settle, or rearranged the whole cell, and is left out.", "Another form of this crystal is 3 meV per atom lower, so this one may be unstable to a distortion that this supercell can't hold."]}, "run_times": {"this_property": ["Our DFT code, r²SCAN DFPT permittivity and Born charges with their ground state (5 atoms, 256 k-points, further k-points of its own for the field's response): 10 s on 4 vCPUs (AMD EPYC).", "Our DFT code, RPA@r²SCAN dielectric matrix at one q-point with its ground state (5 atoms, 4 k-points, 800 empty bands, 150 eV screening cutoff): 7 s on 4 vCPUs (Intel Xeon).", "Our DFT code, DD-RSH-CAM single point (5 atoms, 5×5×5 k-mesh): 4 s on 16 vCPUs (AMD EPYC).", "Our DFT code, DD-RSH-CAM's screened stand-in single point with band energies (5 atoms, 5×5×5 k-mesh, bands at 2 k-points): 8 s on 16 vCPUs (AMD EPYC).", "Our DFT code, r²SCAN single point, 2 runs (5 atoms): 3 s (500 k-points) and 4 s (5×5×5 k-mesh) on 4 vCPUs (Intel Xeon).", "Our DFT code, HSE06 single point with band energies (5 atoms, 5×5×5 k-mesh, bands at 2 k-points): 6 s on 16 vCPUs (AMD EPYC).", "Our DFT code, r²SCAN single point with band energies (5 atoms, 256 k-points, bands at 4 k-points): 5 s on 4 vCPUs (Intel Xeon).", "Our DFT code, r²SCAN DFPT Γ-point phonons, permittivity and Born charges with their ground state (5 atoms, 256 k-points, further k-points of its own for the field's response): 31 s on 4 vCPUs (AMD EPYC).", "pydefect, finite-size charge corrections, 11 runs: 2 to 3 s each on 4 vCPUs, summing to 25 s.", "Its runs, timed or not, include those on the perfect crystal, and the semilocal search for the defect's structures."]}}